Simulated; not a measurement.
{"formula": "Ti6Al2N", "space_group": "I4/mmm", "property": "Bader charges", "method": {"name": "r²SCAN, with Bader's analysis of the density", "program": "our DFT code", "known_error": "In our tests on over 100 crystals, our DFT code's and VASP's mean charges of an element differed by 0.01 e in the median, and by about 0.3 e at most, in perchlorates, where our DFT code's match a calculation with all the electrons."}, "notes": ["Sites are numbered by element in the order of the structure's list, and are given only where an element's atoms differ by 0.05 e or more.", "A Bader charge is not an oxidation state: in a salt it's usually smaller, and in an alloy it also counts how the atoms share the space.", "Our own script averages the atoms' charges, and gives any maximum of the density on a bond between two like atoms of a non-metal or metalloid to those atoms.", "Electrons between the atoms, as in an electride, count as an atom's unless the density has a maximum there."], "caution": "The crystal's structure or ground state is in some doubt; see the notes after the results.", "structure": {"cell": {"a": 5.845, "c": 7.949}, "sites": [["Ti", "4e", 0, 0, 0.2642], ["Ti", "8h", 0.2516, 0.2516, 0], ["Al", "4d", 0, 0.5, 0.25], ["N", "2a", 0, 0, 0]], "relaxed_in": "r²SCAN", "starting_structure": "a calculated one from the Alexandria database"}, "values": {"mean_charges_e": {"Ti": 0.78, "Al": -1.33, "N": -2.02}, "charges_of_unlike_sites_e": {"Ti1": 0.7, "Ti2": 0.82}, "mean_basin_volumes_Å3": {"Ti": 13.1, "Al": 22.8, "N": 11.8}}, "ground_state": {"method": "r²SCAN", "program": "our DFT code", "energy_above_hull_meV_per_atom": 45, "magnetic_order": "ferromagnetic", "kind_of_order_is_decided_in_this_method": false}, "notes_on_the_results": {"notes": ["The remaining notes are on the crystal's structure and ground state.", "Another structure of this formula, one built by analogy with a form of Ti₆Sn₂N, in space group P-3m1, lies 36 meV per atom below the crystal.", "The magnetic order is undecided, since the lowest states are too close to rank with confidence. DFT often gives a metal weak moments that the real one lacks, so this one's may not be real."]}, "run_times": {"this_property": ["Our DFT code, r²SCAN single point with Bader charges (9 atoms, 9×9×9 k-mesh, spin-polarised): 75 s on 4 vCPUs (AMD EPYC)."]}}